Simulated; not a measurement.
{"formula": "ZrNiPt2", "space_group": "P4/mmm", "property": "orbital make-up of the electronic states", "method": {"name": "r²SCAN, with Löwdin's projections of the states", "program": "our DFT code", "known_error": "In our tests on 61 crystals, our DFT code and VASP agreed within 0.05 eV on a centre and 1 point on a share nine times in ten, but another choice of orbitals often changes a share by 10 to 60% of itself, and typically moves a centre by 0.1 eV, or by 0.3 for an early metal's d and 0.7 for a metal's p."}, "notes": ["Our DFT code projects the states on free atoms' orbitals, made orthogonal by Löwdin's method, and our own script averages over energy, so counts and shares are approximate.", "A shell's centre is the mean energy of the middle 80% of its filled states, over all its element's atoms, and its marks are the means around their 10% and 90% points. Its count includes its share of the bonds, so a formally empty shell has one too.", "Energies are from the Fermi level, and states are counted down to −12 eV, or −17 for Zr 4d. A shell may have gaps between its marks, so its centre is a mean and needn't be a level. Weight in a distant band can pull a mark far out, and the centre too.", "Densities of states are of both spins, and are converged to about 5%, except beside narrow peaks and in dips. Those at the Fermi level are averaged over about 0.1 eV, so beside a steep edge they take in its tail.", "The rest of the states lies in shells that aren't named, such as most elements' outer s, or in no orbital, as between the atoms. Most metals' empty p shells aren't projected on, so their neighbours' counts and shares take in part of that weight.", "These states are calculated without spin–orbit coupling, which would split Pt 5d."], "values": {"filled_shells": {"Zr 4d": {"electrons_per_atom": 3.0, "centre_eV": -4.34, "lower_mark_eV": -6.8, "upper_mark_eV": -1.8}, "Ni 3d": {"electrons_per_atom": 8.9, "centre_eV": -2.28, "lower_mark_eV": -4.1, "upper_mark_eV": -1.3}, "Pt 5d": {"electrons_per_atom": 8.9, "centre_eV": -4.61, "lower_mark_eV": -6.4, "upper_mark_eV": -2.3}}, "states_at_the_fermi_level_per_eV_per_atom": 0.18, "mean_states_per_eV_per_atom_in_ranges_from_the_fermi_level": {"−1.5 to 0 eV": 0.39, "−0.3 to 0 eV": 0.064, "0 to 0.3 eV": 0.52, "0 to 1.5 eV": 1.09}, "shares_at_the_fermi_level_percent": {"Ni 3d": 31, "Zr 4d": 24, "Pt 5d": 11, "the rest": 33}, "states_at_the_fermi_level_per_eV_per_atom_of_its_element": {"Zr 4d": 0.17, "Ni 3d": 0.23, "Pt 5d": 0.041}}, "structure": {"cell": {"a": 3.951, "c": 3.902}, "sites": [["Zr", "1a", 0, 0, 0], ["Ni", "1c", 0.5, 0.5, 0], ["Pt", "2e", 0, 0.5, 0.5]], "relaxed_in": "r²SCAN", "starting_structure": "a calculated one from the Open Quantum Materials Database"}, "ground_state": {"method": "r²SCAN", "program": "our DFT code", "energy_above_hull_meV_per_atom": 24, "magnetic_order": "none"}, "notes_on_the_results": {"notes": ["Within 1.5 eV of the Fermi level the density of states, per eV and atom and averaged over about 0.1 eV, is highest (1.57) at +1.10 eV. It stays above half of that from +0.28 to +1.43 eV. Within 1.5 eV of the Fermi level it is lowest (0.031) at −0.30 eV.", "The remaining notes are on the crystal's structure and ground state.", "The crystal lies 24 meV per atom above another structure of this formula, one from our own calculations in space group Cmcm."]}, "run_times": {"this_property": ["Our DFT code, r²SCAN single point with density of states (4 atoms, 9×9×9 k-mesh, 17×17×17 k-mesh for the density of states): 23 s on 4 vCPUs (AMD EPYC)."]}}